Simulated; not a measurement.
{"formula": "FeSnF4", "space_group": "C2/c", "property": "Bader charges", "method": {"name": "r²SCAN+U (U = 2.5 eV on Fe), with Bader's analysis of the density", "program": "our DFT code", "known_error": "In our tests on over 100 crystals, our DFT code's and VASP's mean charges of an element differed by 0.01 e in the median, and by about 0.3 e at most, in perchlorates, where our DFT code's match a calculation with all the electrons."}, "notes": ["A Bader charge is not an oxidation state: in a salt it's usually smaller, and in an alloy it also counts how the atoms share the space.", "Our own script averages the atoms' charges, and gives any maximum of the density on a bond between two like atoms of a non-metal or metalloid to those atoms.", "The values leave out spin–orbit coupling.", "The remaining notes are on the crystal's structure and ground state.", "In our tests on five chlorides and bromides, the gap in r²SCAN with a U was up to 1.5 eV too narrow. We have tested no fluoride, whose gap may be several eV too narrow.", "r²SCAN+U can choose the wrong magnetic order, or give one to a crystal that really has none."], "caution": "The crystal's structure or ground state is in some doubt; see the notes after the results.", "structure": {"cell": {"a": 12.819, "b": 4.864, "c": 5.625, "beta": 102.21}, "sites": [["Fe", "4c", 0.25, 0.25, 0], ["Sn", "4e", 0, 0.2439, 0.25], ["F", "8f", 0.0895, 0.4271, 0.9516], ["F", "8f", 0.1924, 0.0549, 0.2774]], "relaxed_in": "r²SCAN+U (U = 2.5 eV on Fe)", "starting_structure": "a calculated one from the Alexandria database"}, "values": {"mean_charges_e": {"Fe": 1.61, "Sn": 1.62, "F": -0.81}, "mean_basin_volumes_Å3": {"Fe": 9.9, "Sn": 20.5, "F": 13.8}}, "ground_state": {"method": "r²SCAN+U", "program": "our DFT code", "energy_above_hull_meV_per_atom": 24, "magnetic_order": "antiferromagnetic"}, "notes_on_the_results": {"notes": ["The remaining notes are on the crystal's structure and ground state.", "The crystal's relaxation moved far from the starting structure.", "The crystal's relaxation began in space group Cc with 12 atoms in the primitive cell, and ended within 0.03 Å of the higher symmetry of space group C2/c.", "Another structure of this formula, one from Alexandria in space group P-1, lies 5 meV per atom below the crystal."]}, "run_times": {"this_property": ["Our DFT code, r²SCAN+U single point with Bader charges (24 atoms, 120 k-points, spin-polarised): 54 s on 16 vCPUs (AMD EPYC)."]}}